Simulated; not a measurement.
{"molecule": "Ti(vinyl)Cl3", "what": "The cross section and rate for the ionisation of trichloro(vinyl)titanium by electrons, with its polarisability, in the gas", "formula": "C2H3Cl3Ti", "ligands": {"vinyl": "vinyl"}, "about": "Each species is calculated as one molecule in vacuum, in its lowest form found. Molecules are chosen to fill series, and some have never been made.", "series": ["The ions of M(vinyl)Cl3, in the gas", "The ions of TiCl3X, in the gas", "The ions of Ti(vinyl)X3, in the gas", "The ions of Ti(vinyl)₄₋ₙClₙ, in the gas"], "method": {"structure": "The lowest form found of the neutral, a singlet, from starts that the learned potential OrbMol-v2 proposed. It was relaxed in ωB97X-D3(BJ), in PySCF.", "cross_section": "The binary-encounter-Bethe (BEB) model of Kim and Rudd (Phys. Rev. A 50, 3954), a formula with no fitted constant, on the binding and kinetic energies of Hartree–Fock orbitals from PySCF 2.15.1. Those are in def2-TZVP. The level with the largest share (98%) of the orbital that ωB97X-D3(BJ)'s ion lacks is moved to ωB97M-V's vertical ionisation energy, as is any that lies above that, and the others keep Hartree–Fock's energies, which are often too deep. The rates depend strongly on those levels, so they're rougher than the peak. It's the total over all the ions that a collision gives, but leaves out excitation followed by autoionisation. Orbitals of like energies are listed together. Atoms beyond Ne have that basis uncontracted, and SBKJC core potentials, after Huo and Kim (Chem. Phys. Lett. 319, 576). Ionisation from those cores is left out.", "on_G₀W₀'s_levels": "The same sum, on ωB97X-D3(BJ)'s orbitals in that basis, with their binding energies from PySCF's G₀W₀ (density-fitted, by analytic continuation), and with no level moved. Each estimates a band of the photoelectron spectrum, without spin–orbit coupling, though beyond about 20 eV a real band often breaks up into satellites. Levels that DFT puts deeper than 40 eV only keep DFT's energies, and are marked so. A level's make-up is Löwdin's, in the free atoms' orbitals.", "dipole_and_polarisability": "ωB97M-V without its VV10 term, in PySCF, with all electrons in x2c-TZVPPall and diffuse functions. The polarisability is the electronic part alone, from the dipole in small static fields."}, "checks_against_measurements": ["On 1 measured peak cross section of a transition metal's compound, BEB on Hartree–Fock's levels is off by 0.30 Å² (2.0%), but that is too few to judge. BEB on G₀W₀'s levels is off by 9.7%.", "The rates, and the cross sections away from the peak, aren't checked.", "On 23 measured first photoelectron bands of transition metals' compounds (mostly closed shells), G₀W₀ is off by a mean of 0.25 eV (2.6%) and at most 0.7 eV, which passes the limit of 5% that was set beforehand. Their deeper levels aren't checked.", "On 16 measured polarisabilities (of hydrides, halides, three metallocenes and OsO4), ωB97M-V is off by a mean of 0.31 Å³ (3.6%), which passes the limit of 6% that was set beforehand, as do its trends. It had no case like this one, so this counts as unchecked."], "vertical_ionisation_energy_eV": {"ωB97M-V": 10.55, "PBE0-D3(BJ)": 10.39, "r²SCAN-D4": 10.23, "B2GP-PLYP-D3(BJ)": 10.54, "CCSD(T)": 10.71}, "Hartree–Fock_orbitals_[binding_eV,kinetic_eV,electrons]": [[11.1, 26.7, 2, "moved to the ionisation energy"], [12.4, 42.2, 2], [12.5, 24.0, 2], [13.1, 23.6, 4], [13.7, 24.0, 6], [14.4, 31.8, 4], [14.9, 26.8, 2], [16.4, 33.7, 2], [17.9, 27.6, 2], [21.8, 34.6, 2], [28.8, 41.1, 2], [29.6, 16.2, 6], [54.1, 66.4, 6], [84.5, 37.7, 2], [306.4, 435.9, 4]], "BEB_cross_section_Å²": {"12 eV": 0.188, "15 eV": 1.63, "20 eV": 5.59, "30 eV": 10.9, "50 eV": 15.4, "70 eV": 16.3, "100 eV": 15.9, "200 eV": 12.5, "500 eV": 7.33, "1000 eV": 4.44}, "its_peak": {"eV": 74, "Å²": 16.3}, "BEB_rate_coefficient_for_Maxwellian_electrons_m³_per_s": {"kT = 2 eV": {"value": 2.3e-16, "with_the_methods'_highest_and_lowest_ionisation_energies": [2.2e-16, 2.5e-16]}, "kT = 3 eV": {"value": 2.4e-15, "with_the_methods'_highest_and_lowest_ionisation_energies": [2.4e-15, 2.5e-15]}, "kT = 5 eV": {"value": 1.9e-14, "with_the_methods'_highest_and_lowest_ionisation_energies": [1.8e-14, 1.9e-14]}, "kT = 10 eV": {"value": 1.1e-13, "with_the_methods'_highest_and_lowest_ionisation_energies": [1.1e-13, 1.1e-13]}}, "on_G₀W₀'s_levels": {"G₀W₀_levels_[binding_eV,kinetic_eV,electrons,make-up]": [[10.8, 28.2, 2, "75% C 2p, 22% Cl 3p"], [11.0, 45.7, 2, "49% C 2p"], [11.7, 24.4, 2, "100% Cl 3p"], [12.2, 24.3, 4, "85% Cl 3p"], [12.7, 25.6, 6, "85% Cl 3p"], [13.2, 35.1, 4, "79% Cl 3p"], [13.6, 28.2, 2, "83% Cl 3p"], [14.8, 33.9, 2, "64% C 2p, 26% H 1s"], [16.3, 28.2, 2, "67% C 2p, 25% H 1s"], [19.4, 35.4, 2, "32% C 2s, 31% H 1s"], [24.6, 16.4, 6, "90% Cl 3s"], [24.7, 42.0, 2, "65% C 2s"], [46.4, 65.2, 6, "98% Ti 3p", "DFT's"], [71.7, 37.1, 2, "97% Ti 3s", "DFT's"], [280.3, 435.4, 4, "99% C 1s", "DFT's"]], "BEB_cross_section_Å²": {"12 eV": 0.251, "15 eV": 2.64, "20 eV": 7.18, "30 eV": 13.2, "50 eV": 17.9, "70 eV": 18.7, "100 eV": 18.0, "200 eV": 14.1, "500 eV": 8.19, "1000 eV": 4.94}, "its_peak": {"eV": 71, "Å²": 18.7}, "BEB_rate_coefficient_for_Maxwellian_electrons_m³_per_s": {"kT = 2 eV": 3.4e-16, "kT = 3 eV": 3.4e-15, "kT = 5 eV": 2.4e-14, "kT = 10 eV": 1.3e-13}, "agreement": "Its first level, at 10.83 eV, is 3% above ωB97M-V's vertical ionisation energy. Its peak is 15% above that on Hartree–Fock's levels, and its rate at kT = 3 eV is 40% above theirs."}, "in_ωB97M-V": {"dipole_moment_D": 2.08, "mean_polarisability_Å³": 15.8}, "atoms_in_ωB97X-D3(BJ)_Å": "Ti 0.000 0.000 0.000; C 2.024 -1.983 0.799; C 0.868 -1.801 0.164; H 2.485 -2.967 0.876; H 2.562 -1.167 1.271; H 0.353 -2.648 -0.292; Cl -0.153 0.335 -2.140; Cl -1.944 -0.251 0.935; Cl 1.273 1.450 1.015", "run_times": ["ωB97X-D3(BJ) relaxations of a neutral species, with its vibrations, and its single points in four functionals and with spin–orbit coupling, and its ions at that structure, its Hartree–Fock orbitals and its dipole in small fields, in PySCF (9 atoms): 585 s on 8 vCPUs (AMD EPYC).", "ωB97X-D3(BJ) single points of a neutral and its cation, with the neutral's Hartree–Fock orbitals and G0W0 levels, in PySCF (9 atoms): 102 s on 4 vCPUs (Intel Xeon)."]}